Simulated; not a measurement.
{"formula": "ZnFe2Cl8", "space_group": "C2/m", "property": "magnetic ordering temperature, exchange couplings and magnons", "method": {"name": "r²SCAN+U+rVV10 (U = 2.5 eV on Fe) fit to collinear orders' energies, with a classical Monte Carlo", "program": "The DFT code and UppASD 6.0.2", "known_error": "On oxides and fluorides with a U it was mostly too low, and came within a quarter of the measured ordering temperature for 7 of 9 in our first test but only 1 of 11 in a second, where it gave 0.1 to 2 times the measured one, and it was far too high for a ferromagnetic iodide."}, "notes": ["These values belong to the calculated collinear order, which may well not be the real one, and another order would have others.", "The couplings are from the energies of collinear orders, with the relaxed crystal held. 16 runs were made, in cells of up to 22 atoms. The k-meshes have 16 to 30 points.", "The model leaves out anisotropy, which can hold a collinear order against a small gain.", "The Curie–Weiss temperature is much rougher than an ordering temperature, and can have the wrong sign where couplings compete.", "A coupling's neighbours are the number of such pairs that an atom of its first site has, on average.", "With the same couplings, quantum spins S would have mean-field and Curie–Weiss temperatures (S + 1)/S times as large as these classical ones.", "With a U the couplings and magnons may still be too strong. Classical spins order too low, which can hide that in the temperature.", "The remaining notes are on the crystal's structure and ground state.", "In our tests on five chlorides and bromides, the gap in r²SCAN with a U was up to 1.5 eV too narrow.", "r²SCAN+U+rVV10 can choose the wrong magnetic order, or give one to a crystal that really has none."], "caution": "Some of these results are doubtful; see the notes after them.", "values": {"neel_temperature_K": null, "mean_field_temperature_K": null, "curie_weiss_temperature_K": -43, "model_keeps_the_order": false, "magnon_bandwidth_meV": null, "mean_spins_with_what_they_induce_μB": {"Fe": 5.0}, "chief_couplings": [{"pair": "Fe–Fe", "distance_Å": 4.43, "neighbours": 2, "spins": "opposed", "J_meV": -0.39}, {"pair": "Fe–Fe", "distance_Å": 4.56, "neighbours": 1, "spins": "opposed", "J_meV": -1.54}, {"pair": "Fe–Fe", "distance_Å": 5.95, "neighbours": 2, "spins": "parallel", "J_meV": 0.4}, {"pair": "Fe–Fe", "distance_Å": 6.09, "neighbours": 2, "spins": "opposed", "J_meV": -1.97}, {"pair": "Fe–Fe", "distance_Å": 6.45, "neighbours": 1, "spins": "opposed", "J_meV": -2.14}, {"pair": "Fe–Fe", "distance_Å": 7.35, "neighbours": 4, "spins": "parallel", "J_meV": -0.83}, {"pair": "Fe–Fe", "distance_Å": 7.35, "neighbours": 2, "spins": "parallel", "J_meV": -0.18}]}, "structure": {"cell": {"a": 12.719, "b": 7.35, "c": 5.948, "beta": 92.54}, "sites": [["Zn", "2a", 0, 0, 0], ["Fe", "4i", 0.1729, 0, 0.6196], ["Cl", "4i", 0.166, 0, 0.2454], ["Cl", "4i", 0.3359, 0, 0.7293], ["Cl", "8j", 0.0813, 0.2297, 0.7662]], "relaxed_in": "r²SCAN+U+rVV10 (U = 2.5 eV on Fe)", "starting_structure": "a calculated one from the Alexandria database"}, "ground_state": {"method": "r²SCAN+U+rVV10", "program": "dft", "energy_above_hull_meV_per_atom": 72, "magnetic_order": "antiferromagnetic"}, "notes_on_the_results": {"notes": ["They are fitted to E = −Σ J e·e over pairs of unit vectors, so a positive J favours parallel spins. There are 7 couplings, out to 7.3 Å, which take in those of longer bonds. The fit misses the energies by 0.01 meV per spin, where those energies span 8.4 meV per spin.", "All of one atom's couplings add up to: Fe +5.53 meV. In such a sum each counts as positive where it favours this order. In the model, parallel spins lie 8.4 meV per spin above this order, with the structure held.", "Cooled in UppASD, the model ends in a spiral or canted state, 0.57 meV per spin below this order. That gain is 17.1% of the cooled state's energy. In that state the Fe–Fe pairs at 6.45 Å that are opposed in this order have a mean cosine of −0.33, and the Fe–Fe pairs at 7.35 Å that are parallel in this order have a mean cosine of +0.13.", "In a classical Monte Carlo (UppASD) the cooled state orders at 13 K, against 26 K in mean field. Since that state isn't the collinear order that was calculated, neither of its temperatures is given as a value.", "The remaining notes are on the crystal's structure and ground state.", "The crystal's relaxation moved far from the starting structure."]}, "run_times": {"this_property": ["r²SCAN+U+rVV10 single point, 2 runs (11 atoms, 30 k-points, spin-polarised): 10 to 12 s each on 4 vCPUs (AMD EPYC).", "r²SCAN+U+rVV10 single point, 14 runs (22 atoms, spin-polarised): from 4 s to 20 s (both of those: 18 k-points) on 16 vCPUs, summing to 2.3 min.", "UppASD, classical Heisenberg Monte Carlo temperature scan with the model's ground state (2 spins and 14 couplings per cell, supercells of some thousands of spins): 14 s on 16 vCPUs (Intel Xeon).", "Together these used 42 vCPU-minutes."]}}